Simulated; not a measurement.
{"formula": "La2Ta3O8S2", "space_group": "Pnnm", "property": "effective masses", "method": {"name": "r²SCAN without spin–orbit coupling or phonons, as the bare bands' conductivity masses, averaged over each edge's carriers at 300 K", "program": "The DFT code and BoltzTraP2 26.3.1"}, "notes": ["A carrier's mass is the harmonic mean over directions.", "The distance to the next band is the least at one k-point, among the states within 0.1 eV of the edge.", "A density-of-states mass gives the effective density of states at 300 K, and can lie under the conductivity mass where a band isn't parabolic.", "Values are capped at 50 mₑ. A heavier mass is only rough, and the interpolation's noise can make it far too light.", "Coordinates of k are in the reciprocal axes of the conventional cell.", "The remaining notes are on the crystal's structure and ground state.", "The gap in r²SCAN is typically 20 to 30% too narrow, by our tests."], "caution": "Some of these results are doubtful; see the notes after them.", "values": {"electron_mass_mₑ": 3.6, "electron_masses_by_direction_mₑ": {"along a": 1.8, "along c": 3.6, "along b": "over 50"}, "electron_density_of_states_mass_mₑ": 7.4, "effective_density_of_conduction_states_at_300_K_per_cm3": 5e+20, "conduction_bottom_at": "zone-boundary point k = (0.5, 0, 0)", "distance_to_the_next_conduction_band_eV": 0.0, "hole_mass_mₑ": "over 50", "hole_masses_by_direction_mₑ": {"along c": 38, "along b": "over 50", "along a": "over 50"}, "hole_density_of_states_mass_mₑ": 17, "effective_density_of_valence_states_at_300_K_per_cm3": 1.7e+21, "valence_top_at": "Γ", "distance_to_the_next_valence_band_eV": 0.0}, "structure": {"cell": {"a": 9.893, "b": 11.83, "c": 7.657}, "sites": [["La", "4g", 0.2055, 0.3353, 0], ["La", "4g", 0.2713, 0.8449, 0], ["Ta", "4e", 0, 0, 0.287], ["Ta", "8h", 0.1365, 0.5809, 0.2502], ["O", "4g", 0.1332, 0.554, 0], ["O", "4g", 0.3493, 0.0498, 0], ["O", "8h", 0.0558, 0.3976, 0.2559], ["O", "8h", 0.1969, 0.9756, 0.2656], ["O", "8h", 0.2129, 0.7226, 0.25], ["S", "4g", 0.0195, 0.1327, 0], ["S", "4g", 0.4822, 0.6536, 0]], "relaxed_in": "r²SCAN", "starting_structure": "a calculated one from the Materials Project"}, "ground_state": {"method": "r²SCAN", "program": "dft", "energy_above_hull_meV_per_atom": 0, "magnetic_order": "none"}, "notes_on_the_results": {"notes": ["Electrons, whose edge lies at the zone-boundary point k = (0.5, 0, 0): 1.79 mₑ along a, 3.63 along c and 120 along b, with a harmonic mean of 3.56. Their density-of-states mass, with all bands and valleys, is 7.36 mₑ. Two bands meet at the edge.", "Holes, whose edge lies at Γ: 38.5 mₑ along c, 96 along b and 150 along a, with a harmonic mean of 69. Their density-of-states mass, with all bands and valleys, is 16.5 mₑ. At the edge's own wavevector, the next band lies 0.04 eV lower. Among the states within 0.1 eV of the edge, that vertical distance falls to zero."], "on_the_method": {"known_error": "We have no test on bands as narrow as its electrons' and holes', whose masses depend strongly on the functional, and whose real carriers often hop as small polarons."}}, "run_times": {"this_property": ["r²SCAN single point with band energies, 5 runs (60 atoms, 12 k-points): from 27 s (bands at 20 k-points) to 5.0 min (bands at 320 k-points) on 16 vCPUs, summing to 16 min.", "BoltzTraP2, band interpolation and Boltzmann transport (60 atoms, 10 bands, 366 irreducible k-points): 3 s on 4 vCPUs (Intel Xeon).", "Together these used 4.3 vCPU-hours."]}}